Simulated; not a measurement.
{"series": "Exchange of Cp in OsCp2 with a co-reactant, in the gas", "what_changes": "the co-reactant", "about": "These values are gathered from the members' own records, and the series may have further members that aren't given here. A pair of members is compared in the methods that have both. The methods disagree on it if two put it in opposite orders, each by more than any stated margin, and it's otherwise too close to tell if one is within that margin. Signs are counted likewise. A percentage is null where the mean size is within the margin. Agreement between methods doesn't show that they're right.", "quantities": [{"quantity": "the reaction's enthalpy at 298 K, in kJ/mol", "methods_and_checks": ["Single points, in Gaussian bases, on PBE0-D3(BJ) structures, with shared vibrational and spin–orbit terms. CCSD(T) is in a triple-zeta basis, with MP2's correction to quadruple zeta. A member may never have been made. The check that follows covers only the members that are marked as within it. On 30 measured exchange enthalpies (nearly all the mean, per ligand, of replacing all of a centre's halides, methyls or hydrides with HF or water), ωB97M-V is off by a mean of 5 kJ/mol (11%), and passes the marks that were set beforehand."], "members": [{"member": "HF, which leaves F on the centre and gives H–Cp", "ωB97M-V": 253.3, "PBE0-D3(BJ)": 255.2, "r²SCAN-D4": 226.3, "ωB97M(2)": 274.9, "CCSD(T)": 252.3}, {"member": "NH3, which leaves NH2 on the centre and gives H–Cp", "ωB97M-V": 301.2, "PBE0-D3(BJ)": 297.4, "r²SCAN-D4": 279.0, "ωB97M(2)": 319.7, "CCSD(T)": 294.8}, {"member": "H2O, which leaves OH on the centre and gives H–Cp", "ωB97M-V": 267.1, "PBE0-D3(BJ)": 267.3, "r²SCAN-D4": 243.2, "ωB97M(2)": 286.0, "CCSD(T)": 264.4}], "agreement": {"margin": 4.0, "all methods": {"on_each_member's_sign": {"agree": 3, "disagree": 0}, "on_each_pair's_order": {"agree": 3, "disagree": 0}}, "PBE0-D3(BJ) against ωB97M-V": {"on_each_member's_sign": {"agree": 3, "disagree": 0}, "on_each_pair's_order": {"agree": 3, "disagree": 0}, "mean_difference": -0.567, "mean_absolute_difference_as_percent_of_the_mean_size": 0.7, "mean_absolute_difference_in_changes_between_members_as_percent_of_their_mean_size": 11.9}, "r²SCAN-D4 against ωB97M-V": {"on_each_member's_sign": {"agree": 3, "disagree": 0}, "on_each_pair's_order": {"agree": 3, "disagree": 0}, "mean_difference": -24.4, "mean_absolute_difference_as_percent_of_the_mean_size": 8.9, "mean_absolute_difference_in_changes_between_members_as_percent_of_their_mean_size": 10.0}, "ωB97M(2) against ωB97M-V": {"on_each_member's_sign": {"agree": 3, "disagree": 0}, "on_each_pair's_order": {"agree": 3, "disagree": 0}, "mean_difference": 19.7, "mean_absolute_difference_as_percent_of_the_mean_size": 7.2, "mean_absolute_difference_in_changes_between_members_as_percent_of_their_mean_size": 6.5}, "CCSD(T) against ωB97M-V": {"on_each_member's_sign": {"agree": 3, "disagree": 0}, "on_each_pair's_order": {"agree": 3, "disagree": 0}, "mean_difference": -3.37, "mean_absolute_difference_as_percent_of_the_mean_size": 1.2, "mean_absolute_difference_in_changes_between_members_as_percent_of_their_mean_size": 11.3}}}, {"quantity": "the saddle point's enthalpy over the separate reactants at 298 K, in kJ/mol", "methods_and_checks": ["Single points, in Gaussian bases, on PBE0-D3(BJ) structures, with shared vibrational and spin–orbit terms. CCSD(T) is in a triple-zeta basis, with MP2's correction to quadruple zeta. A member may never have been made. The check that follows covers only the members that are marked as within it. A check on 9 measured activation energies (of β-hydride elimination from alkyls of B, Al and Ga, and of the decay of SiH4, Si2H6 and GeH4) missed its marks, as only 5 gave a saddle in PBE0. With ωB97M-V added for such saddles, 9 of the same cases give one, and ωB97M-V is off by a mean of 10 kJ/mol (6.3%), and most on Si2H6, whose saddle lies under its products. Its changes between like molecules are 83% off, and too few are clear for a verdict. Any complex of the two reactants isn't calculated here. Where a Lewis acid meets a base such as NH3 or H2O, the barrier from their complex can be higher by 100 kJ/mol or more."], "members": [{"member": "HF, which leaves F on the centre and gives H–Cp", "note": "In enthalpy the saddle lies below the separate products, so parting those takes more than this barrier.", "ωB97M-V": 200.1, "PBE0-D3(BJ)": 188.3, "r²SCAN-D4": 159.1, "ωB97M(2)": 207.1, "CCSD(T)": 207.2}, {"member": "NH3, which leaves NH2 on the centre and gives H–Cp", "note": "In enthalpy the saddle lies below the separate products, so parting those takes more than this barrier.", "ωB97M-V": 230.0, "PBE0-D3(BJ)": 202.6, "r²SCAN-D4": 180.5, "ωB97M(2)": 225.7, "CCSD(T)": 219.2}, {"member": "H2O, which leaves OH on the centre and gives H–Cp", "note": "In enthalpy the saddle lies below the separate products, so parting those takes more than this barrier.", "ωB97M-V": 226.6, "PBE0-D3(BJ)": 207.5, "r²SCAN-D4": 180.4, "ωB97M(2)": 225.8, "CCSD(T)": 223.0}], "agreement": {"margin": 4.0, "all methods": {"on_each_member's_sign": {"agree": 3, "disagree": 0}, "on_each_pair's_order": {"agree": 2, "disagree": 0, "too_close_to_tell": 1}}, "PBE0-D3(BJ) against ωB97M-V": {"on_each_member's_sign": {"agree": 3, "disagree": 0}, "on_each_pair's_order": {"agree": 2, "disagree": 0, "too_close_to_tell": 1}, "mean_difference": -19.4, "mean_absolute_difference_as_percent_of_the_mean_size": 8.9, "mean_absolute_difference_in_changes_between_members_as_percent_of_their_mean_size": 52.2}, "r²SCAN-D4 against ωB97M-V": {"on_each_member's_sign": {"agree": 3, "disagree": 0}, "on_each_pair's_order": {"agree": 2, "disagree": 0, "too_close_to_tell": 1}, "mean_difference": -45.6, "mean_absolute_difference_as_percent_of_the_mean_size": 20.8, "mean_absolute_difference_in_changes_between_members_as_percent_of_their_mean_size": 28.4}, "ωB97M(2) against ωB97M-V": {"on_each_member's_sign": {"agree": 3, "disagree": 0}, "on_each_pair's_order": {"agree": 2, "disagree": 0, "too_close_to_tell": 1}, "mean_difference": 0.633, "mean_absolute_difference_as_percent_of_the_mean_size": 1.8, "mean_absolute_difference_in_changes_between_members_as_percent_of_their_mean_size": 37.8}, "CCSD(T) against ωB97M-V": {"on_each_member's_sign": {"agree": 3, "disagree": 0}, "on_each_pair's_order": {"agree": 2, "disagree": 0, "too_close_to_tell": 1}, "mean_difference": -2.43, "mean_absolute_difference_as_percent_of_the_mean_size": 3.3, "mean_absolute_difference_in_changes_between_members_as_percent_of_their_mean_size": 59.9}}}]}